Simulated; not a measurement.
{"what": "The least recoil energy that knocks O off a surface, as in sputtering and in the ion step of plasma atomic layer etching", "surface": "bare W(110), then modified (added O: 12 in the cell, or 14.2 per nm²)", "kick": "It's given to the O atom, along the outward normal.", "series": "Other records change the material, its ending, the modifier, its coverage, the kicked atoms or the angle.", "method": "Born–Oppenheimer molecular dynamics in plane-wave PAW DFT, with r²SCAN in VASP, a cutoff of 400 eV and no dipole correction. It has a shifted 2×2 mesh, Gaussian smearing of 0.2 eV, whose free energy it follows, and the PAW files O and W.", "search": "The kicked atoms are given one common velocity, and the rest start still, at 0 K. Velocity Verlet moves them on VASP's forces, with no thermostat and a time step that keeps each move under about 0.1 Å. As bonds stretch, the electrons are solved again from spin-polarised starts, and a lower state is taken. A trial near the threshold then goes back to about where that state became the lower. The energy that it still gains is added to the outward motion of the kicked atoms and their ligands. A trial ends once the leading atom has turned back, or has come clear, with whatever it carries, by 2.5 Å more than the covalent radii's sum and at least 4 Å, or by 0.8 Å less once it's over the whole slab and pulled by under 0.2 eV/Å. One that does neither in 1.6 ps or 700 steps, or that nears the slab's next image, counts as not leaving. One that is clear counts as leaving if it has energy to spare. That is its kinetic energy along the normal, less the binding that remains and the numerical drift of the total energy, of which a hot molecule, or one with atoms that weren't kicked, is charged only its rise's share. The binding comes from the slab and the fragment calculated apart, each neutral and as it stands. Kicks are tried until one that takes it off and one that doesn't lie within 6%. That assumes that a stronger kick never does less, which can fail where the atom runs into others or can take them with it. Where that seemed likely, a weaker kick was tried too.", "limits": "This is one site and one direction, and counts only the first flight. What leaves is taken to be neutral, and the electrons stay in their lowest state that was found. Their total spin is free to change, which a real flight may be too quick for, and would then cost more. There are no vibrations, which would spread the threshold, and no spin–orbit coupling, which would lower it for a heavy open-shell atom. It isn't the ion energy at which sputtering begins, since an ion passes on only part of its energy, and that has to be turned outwards.", "check_against_measurements": "Three thresholds in r²SCAN were checked against electron-beam damage. A threshold's largest part is the energy to free an atom, which was checked by 24 elements' cohesive energies, without zero-point or spin–orbit terms. In r²SCAN those are a mean of 0.36 eV (6%) off, and the differences between elements 0.51 eV (25%), of which 94% have the right sign. The three thresholds meet the marks that were set beforehand, but those differences miss theirs, of 20%, so a comparison between elemental solids is rough. Its bonds to other elements weren't checked.", "slab": "W₆₀O₁₂, over 85 Å². The slab was cut from the bulk crystal, with 5 atomic layers. The lowest 2 are held at the bulk's places. The modified layer is the lowest, in r²SCAN+rVV10 in our DFT code, of those that learned potentials proposed after 25,425 trial structures. A plasma leaves a layer that is less ordered, and often thicker. Its lattice is r²SCAN+rVV10's, from our DFT code. Its free atoms were relaxed in r²SCAN in VASP, to a largest force of 0.03 eV/Å.", "threshold_in_r²SCAN": {"eV": 7.03, "between_eV": [6.841, 7.217], "found": "as the middle of those two kicks, to within 2.7%", "the_O_leaves_just_above_it_as": "O", "ratio_to_the_frozen_removal_energy": 1.04}, "the_kicked_atoms": {"about": "In r²SCAN, before the kick. Bonds are judged by distance, up to 1.25 times the covalent radii's sum, but none is counted between a compound's cations, and only one for an H on a non-metal. Bader's charges scatter by about 0.1 e between like atoms.", "kicked_mass_Da": 16.0, "depth_of_the_O_under_the_highest_atom_Å": 0.0, "bonds_to_the_rest_Å": {"O–W": [2.0, 2.08, 2.08]}, "Bader_charges_e": {"the_kicked_O": -0.96, "mean_of_the_atoms_that_hold_it": {"W": 0.93}}}, "frozen_removal_energy": {"about": "The energy to take the kicked atoms far away with every atom frozen, theirs and the slab's, as single points on the r²SCAN structure. The slab and the free atoms are each neutral, and each the lowest that a few starting spins led to. The other methods start from r²SCAN's electronic states, and only rVV10 has long-range dispersion. Nothing relaxes, so it's more than a desorption energy.", "eV": {"r²SCAN": 6.76, "r²SCAN+rVV10": 6.89, "PBEsol": 7.36, "RPBE": 6.24}, "the_methods": "agree that it costs energy", "spread_eV": 1.12, "spread_%_of_r²SCAN's": 16.6, "moments_in_r²SCAN_μB": {"free O": 2, "the slab that is left": 0.01}}, "trials_in_r²SCAN": [{"kick_eV": 6.841, "outcome": "the O turned back", "after_fs": 142, "steps_calculated": 61, "highest_rise_Å": 2.32, "gained_by_changes_of_spin_state_eV": 0.07, "drift_of_the_total_energy_%_of_the_kick": 0.1}, {"kick_eV": 7.217, "outcome": "O leaves", "after_fs": 76, "steps_calculated": 39, "highest_rise_Å": 2.79, "kinetic_energy_along_the_normal_eV": 0.32, "binding_that_remains_eV": 0.08, "spare_eV": 0.24, "gained_by_changes_of_spin_state_eV": 0.08, "drift_of_the_total_energy_%_of_the_kick": 0.0}, {"kick_eV": 9.764, "outcome": "O leaves", "after_fs": 36, "steps_calculated": 34, "highest_rise_Å": 2.67, "kinetic_energy_along_the_normal_eV": 2.99, "binding_that_remains_eV": 0.07, "spare_eV": 2.84, "gained_by_changes_of_spin_state_eV": 0.38, "drift_of_the_total_energy_%_of_the_kick": 0.8}], "the_slowest_flight_that_left": {"about": "In r²SCAN, after the kick of 7.217 eV. The rise, the kinetic energy and the pull are along the normal, for the centre of mass of the kicked atoms with any ligands that hung on them, less any that have broken away. Their moment is that within the PAW spheres, which hold only part of it.", "columns": ["fs", "rise_Å", "kinetic_energy_eV", "the_cell's_potential_energy_eV", "pull_back_eV_per_Å", "moment_μB"], "rows": [[6.04, 0.53, 5.28, 1.94, 5.84, 0.0], [13.99, 1.05, 2.23, 4.9, 5.28, 0.0], [26.02, 1.57, 1.05, 6.03, 1.65, 1.22], [43.04, 2.07, 0.52, 6.5, 0.57, 1.42], [64.04, 2.54, 0.35, 6.71, 0.13, 1.54]], "hardest_pull_eV_per_Å": 6.11, "at_a_rise_of_Å": 0.71, "as_O_comes_clear": {"angle_from_the_normal_deg": 15, "kinetic_energy_of_its_sideways_motion_eV": 0.02, "kinetic_energy_of_the_slab_eV": 0.12, "largest_move_of_an_atom_of_the_slab_Å": 0.17}}, "least_energy_of_a_particle_that_could_give_the_kick": {"about": "By the kinematics of one elastic head-on collision, from the r²SCAN threshold. They hold only for one direct hit from behind the atom, as by an electron that has crossed a thin foil, and aren't thresholds for a plasma's ions.", "an_ion_eV": {"He": 11.0, "Ne": 7.12, "Ar": 8.61, "Kr": 13.1, "Xe": 18.1}, "an_electron_keV": 48.9}, "tests_of_the_method": {"The frozen removal energy in r²SCAN on a shifted 4×4 mesh": {"eV": 6.76, "difference_eV": 0.0, "difference_%": -0.1}}, "structure": {"about": "In Å, with atoms counted from 0.", "cell": [[10.485, 0.0, 0.0], [-3.813, 8.088, 0.0], [0.0, 0.0, 24.1]], "symbols": ["W", "W", "W", "W", "W", "W", "W", "W", "W", "W", "W", "W", "W", "W", "W", "W", "W", "W", "W", "W", "W", "W", "W", "W", "W", "W", "W", "W", "W", "W", "W", "W", "W", "W", "W", "W", "W", "W", "W", "W", "W", "W", "W", "W", "W", "W", "W", "W", "W", "W", "W", "W", "W", "W", "W", "W", "W", "W", "W", "W", "O", "O", "O", "O", "O", "O", "O", "O", "O", "O", "O", "O"], "positions": [[-0.477, 4.718, 2.0], [0.0, 7.414, 2.0], [1.43, 0.674, 2.0], [1.906, 3.37, 2.0], [2.383, 6.066, 2.0], [4.289, 2.022, 2.0], [4.766, 4.718, 2.0], [5.242, 7.414, 2.0], [6.672, 0.674, 2.0], [7.149, 3.37, 2.0], [-2.86, 6.066, 2.0], [-0.953, 2.022, 2.0], [0.953, 5.392, 4.235], [5.242, 0.0, 4.235], [2.86, 1.348, 4.235], [3.336, 4.044, 4.235], [3.813, 6.74, 4.235], [5.719, 2.696, 4.235], [6.196, 5.392, 4.235], [0.0, 0.0, 4.235], [8.102, 1.348, 4.235], [-1.906, 4.044, 4.235], [-1.43, 6.74, 4.235], [0.477, 2.696, 4.235], [2.385, 6.061, 6.47], [6.675, 0.669, 6.47], [4.292, 2.017, 6.47], [4.768, 4.713, 6.47], [5.245, 7.409, 6.47], [7.151, 3.365, 6.47], [-2.857, 6.061, 6.47], [1.432, 0.669, 6.47], [-0.951, 2.017, 6.47], [-0.474, 4.713, 6.47], [0.002, 7.409, 6.47], [1.909, 3.365, 6.47], [3.827, 6.709, 8.718], [8.116, 1.317, 8.718], [5.733, 2.665, 8.718], [6.21, 5.361, 8.718], [0.014, -0.031, 8.718], [-1.892, 4.013, 8.718], [-1.416, 6.709, 8.718], [2.873, 1.317, 8.718], [0.491, 2.665, 8.718], [0.967, 5.361, 8.718], [5.256, -0.031, 8.718], [3.35, 4.013, 8.718], [5.291, 7.311, 10.952], [-0.904, 1.919, 10.952], [7.198, 3.267, 10.952], [-2.811, 5.963, 10.952], [1.479, 0.571, 10.952], [-0.428, 4.615, 10.952], [0.049, 7.311, 10.952], [4.338, 1.919, 10.952], [1.955, 3.267, 10.952], [2.432, 5.963, 10.952], [6.721, 0.571, 10.952], [4.815, 4.615, 10.952], [0.257, 3.16, 12.149], [5.5, 3.16, 12.149], [1.21, 8.552, 12.149], [-1.649, 7.204, 12.149], [-1.172, 9.9, 12.149], [-0.219, 0.464, 12.149], [5.976, 5.856, 12.149], [3.593, 7.204, 12.149], [3.117, 4.508, 12.149], [-2.602, 1.812, 12.149], [0.734, 5.856, 12.149], [-2.126, 4.508, 12.149]], "held_atoms": [0, 1, 2, 3, 4, 5, 6, 7, 8, 9, 10, 11, 12, 13, 14, 15, 16, 17, 18, 19, 20, 21, 22, 23], "kicked_atoms": [60], "direction_of_the_kick": [0, 0, 1], "moves_of_over_0.2_Å_by_the_end_of_the_trial_at_7.217_eV": {"O 60": [-0.15, 0.32, 2.79]}}, "run_times": ["r²SCAN relaxation in VASP (72 atoms): 1,140 s on 32 vCPUs (Intel Xeon).", "single point in VASP (r²SCAN), 6 runs (71 to 72 atoms): 495 to 941 s each on 32 vCPUs (AMD EPYC).", "single points of a free atom or molecule in VASP, in several spin states (r²SCAN) (1 atoms): 37 s on 16 vCPUs (AMD EPYC).", "a leg of a r²SCAN trajectory in VASP, 10 runs (72 atoms): 1,328 to 5,684 s each on 32 vCPUs (AMD EPYC, Intel Xeon).", "single points in VASP (r²SCAN, r²SCAN+rVV10, PBEsol, RPBE), 2 runs (71 to 72 atoms): 383 to 710 s each on 32 vCPUs (AMD EPYC).", "single points of a free atom or molecule in VASP, in several spin states (r²SCAN, r²SCAN+rVV10, PBEsol, RPBE) (1 atoms): 45 s on 16 vCPUs (AMD EPYC).", "r²SCAN single point in VASP, with Bader's charges by critic2 (72 atoms): 405 s on 32 vCPUs (AMD EPYC)."]}